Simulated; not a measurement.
{"formula": "Na2Cd2IrO6", "space_group": "C2/m", "property": "band gap", "method": {"name": "HSE06, without phonons or spin–orbit coupling", "program": "dft", "known_error": "In our one test on a magnet of a 4d or 5d metal HSE06's gap was about 2 eV wider than the measured one, and in 44 magnetic insulators of 3d metals it missed by 0.7 eV on average."}, "notes": ["Whether the gap is direct is judged in the zone of the magnetic cell, which is twice as large as the crystal's primitive cell and folds its bands.", "Spin–orbit coupling, which is left out, may change this gap.", "The remaining notes are on the crystal's structure and ground state.", "The magnetic orders were compared without spin–orbit coupling, which is strong on Ir, and can change which is lowest.", "r²SCAN can choose the wrong magnetic order, or give one to a crystal that really has none."], "caution": "Some of these results are doubtful; see the notes after them.", "values": {"band_gap_eV": 1.57, "gap_type": "indirect", "least_direct_gap_eV": 1.62, "band_gap_with_spin_orbit_eV": null}, "structure": {"cell": {"a": 5.805, "b": 9.516, "c": 5.719, "beta": 110.15}, "sites": [["Na", "4g", 0, 0.171, 0], ["Cd", "4h", 0, 0.3404, 0.5], ["Ir", "2c", 0, 0, 0.5], ["O", "4i", 0.2082, 0, 0.2958], ["O", "8j", 0.2053, 0.1467, 0.7038]], "relaxed_in": "r²SCAN", "starting_structure": "a calculated one from the Alexandria database"}, "ground_state": {"method": "r²SCAN", "program": "dft", "energy_above_hull_meV_per_atom": 47, "band_gap_eV": 0.55, "band_gap_with_spin_orbit_eV": 0.48, "magnetic_order": "antiferromagnetic"}, "notes_on_the_results": {"notes": ["HSE06 can hold up moments and open a false gap in a compound of a 4d or 5d metal that is really a metal, as many ruthenates and molybdates are.", "HSE06 with spin–orbit coupling isn't set up here for magnets. The change that the coupling makes in r²SCAN would leave a gap of 1.50 eV, but what it does to this partly filled shell there needn't hold in HSE06."]}, "run_times": {"this_property": ["HSE06 single point with band energies (22 atoms, 36 k-points, bands at 9 k-points, spin-polarised): 80 s on 16 vCPUs (Intel Xeon)."]}}